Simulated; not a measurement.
{"formula": "Cs2AgF4", "space_group": "Cmce", "property": "the gap and the moments in a hybrid functional", "method": {"name": "a hybrid functional, starting from the crystal as relaxed in r²SCAN", "program": "dft", "settings": {"hybrid": "r2SCANh"}, "run_in": "r²SCANh", "as_run": ["The DFT code calculated the crystal as relaxed in r²SCAN, with no atom moved and in its magnetic order, in r²SCANh, which has 10% exact exchange at every range, with the rest of exchange and correlation from r²SCAN."], "in_general": "Bands and any moments are made self-consistent in the hybrid from the ground state's magnetic order, with atoms held and without spin–orbit coupling. The less a crystal screens, the more exact exchange it needs. In our tests against 125 nonmagnetic solids' measured gaps, HSE06 was mostly nearer where PBE0 gave under 5 eV, which averaged 0.5 too wide. PBE0 was nearer above. Beyond 6.5 eV both fell short. The DFT code gives the levels and the moments, and our own scripts find the band edges among them.", "caveats": ["An early structure has it in I4/mmm. This is the accepted orthorhombic one, with long and short Ag–F bonds in each layer."]}, "notes": ["The DFT code calculated the crystal as relaxed in r²SCAN, with no atom moved and in its magnetic order, in r²SCANh, which has 10% exact exchange at every range, with the rest of exchange and correlation from r²SCAN."], "values": {"band_gap_by_r²SCANh_in_eV": 1.89}, "structure": {"cell": {"a": 14.309, "b": 6.45, "c": 6.45}, "sites": [["Cs", "8d", 0.3571, 0, 0], ["Ag", "4a", 0, 0, 0], ["F", "8d", 0.1491, 0, 0], ["F", "8f", 0, 0.2307, 0.2307]], "relaxed_in": "r²SCAN", "starting_structure": "a calculated one from the Materials Project"}, "notes_on_the_results": {"notes": ["Band gap (r²SCANh): 1.89 eV, from the top of the valence bands at Γ in the majority spin to the bottom of the conduction bands at the zone-boundary point k = (1, 0, 0.5) in the other. The least direct gap within one spin is 2.31 eV, at a point near k = (0, 0.2, 0.24). r²SCAN's own gap is 0.76 eV, and its least direct gap within one spin is 1.31 eV. Here k is in the reciprocal axes of the conventional cell.", "Moments in r²SCANh: Ag 0.59 (0.56 before) μB, with a net moment of 1.00 μB per formula unit."]}, "run_times": {"this_calculation": ["r²SCANh single point (14 atoms, 36 k-points, spin-polarised): 38 s on 16 vCPUs (AMD EPYC).", "r²SCANh single point with band energies (14 atoms, 36 k-points, bands at 6 k-points, spin-polarised): 53 s on 16 vCPUs (AMD EPYC).", "Together these used 24 vCPU-minutes."]}}